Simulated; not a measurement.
{"formula": "VF3", "space_group": "P2_1/c", "property": "relaxed structure and formation energy", "method": {"name": "r²SCAN+U (U = 1 eV on V)", "program": "dft", "known_error": "On oxides and halides with a U in our tests, it missed measured formation enthalpies by 0.03 eV per atom and volumes by 1% on average. Its competing phases and elements may have used any of our builds. Put on one zero, their energies agreed within 0.13 meV per atom in nine of ten, but about one magnetic run in fifty ended in another state."}, "notes": ["A learned potential took the relaxation's first steps, and DFT finished it. No distortion of lower symmetry was looked for, except any that an order of spins or orbitals brings, so the crystal may be unstable against one.", "The hull is built from a list of measured and predicted phases of these elements, in the same method. Most of those were relaxed by a learned potential and then loosely by DFT, which in a few left the potential's cell as it was.", "The energies of the metals with a U, and of O₂, F₂ and Cl₂, each have a shift that is fitted to measured formation enthalpies.", "In our tests on fluorides of Cr and Co, the method favoured the metal's higher valence by about 0.2 eV per metal atom, which bears on the energy above the hull.", "A label such as F1 counts that element's sites, in the structure's order.", "The formation energy is relative to V's fitted energy and F₂'s fitted energy.", "In our tests on five chlorides and bromides, the gap in r²SCAN with a U was up to 1.5 eV too narrow. We have tested no fluoride, whose gap may be several eV too narrow.", "r²SCAN+U can choose the wrong magnetic order, or give one to a crystal that really has none.", "With a U, an order of the d orbitals can distort a crystal far more than it really does."], "caution": "Some of these results are doubtful; see the notes after them.", "values": {"formation_energy_eV_per_atom": -3.152, "energy_above_hull_meV_per_atom": 41, "band_gap_eV": 1.31, "gap_is_direct": true, "least_direct_gap_eV": 1.31, "density_g_per_cm3": 3.6, "volume_Å3_per_atom": 12.44, "magnetic_order": "ferromagnetic", "kind_of_order_is_decided_in_this_method": true, "net_moment_μB_per_formula_unit": 2.0, "dimensions_of_bonding": 3, "is_polar": false, "nearest_neighbours_Å": {"V–F": 1.9}, "neighbours": {"V": "6 F at 1.90 to 2.01 Å [VF₆ octahedron, angles 78 to 94°]", "F1": "2 V at 1.94 Å (140° apart)", "F2": "2 V at 1.90 and 2.01 Å (102° apart)", "F3": "2 V at 1.90 and 1.99 Å (137° apart)"}, "shortest_distances_of_other_pairs_Å": {"V–V": 3.04}, "lowest_mixture_of_other_formulas": [{"formula": "V2F7", "space_group": "Imma", "share_of_atoms": 0.562, "formation_energy_eV_per_atom": -3.071, "structure_is_from": "the Materials Project"}, {"formula": "V2F5", "space_group": "C2/c", "share_of_atoms": 0.438, "formation_energy_eV_per_atom": -3.06, "structure_is_by_analogy": true}], "energy_above_that_mixture_meV_per_atom": -86}, "measured": ["Measured on VF3 (hexagonal, R-3c): density 3.363 g/cm³.", "Measured on VF3 (R-3c): density 3.363 g/cm³ (292 K).", "Measured on VF3 (R-3c): formation enthalpy -1263 kJ/mol, or -3.272 eV/atom (quoted experimental enthalpy).", "Measured on VF3 (R-3c): formation enthalpy -1263 kJ/mol (quoted experimental enthalpy).", "Measured on VF3 (R-3c): formation enthalpy -1297 kJ/mol (298.15 K).", "Measured on VF3 (R-3c): volume 12.95 Å³/atom (diffraction)."], "structure": {"cell": {"a": 4.732, "b": 4.729, "c": 10.009, "beta": 117.32}, "sites": [["V", "4e", 0.1754, 0.0019, 0.1707], ["F", "4e", 0.1, 0.2075, 0.3195], ["F", "4e", 0.1935, 0.6809, 0.5056], ["F", "4e", 0.446, 0.1976, 0.6744]], "relaxed_in": "r²SCAN+U (U = 1 eV on V)", "before_relaxation": {"source": "a calculated one from the Materials Project", "space_group": "P4_2/mnm", "cell": {"a": 4.87, "c": 9.031}, "sites": [["V", "4e", 0, 0, 0.1722], ["F", "4f", 0.1815, 0.1815, 0], ["F", "8j", 0.2117, 0.2117, 0.3203]]}}, "notes_on_the_results": {"notes": ["The crystal's relaxation began in space group P4_2/mnm with 16 atoms in the primitive cell, and didn't keep that symmetry.", "Through its 6 F, V shares an edge with 1 V, and corners with 4 V (V–F–V 137 to 140°).", "The crystal lies 41 meV per atom above another structure of this formula, one from the Materials Project in space group R-3c. That structure has a formation energy of −3.193 eV per atom and 12.5 Å³ per atom, and is listed with 8 atoms in its primitive cell. On its own mesh of k-points, that structure's gap is 1.3 eV in r²SCAN+U (a full calculation may find another magnetic order, and a gap that differs by about 1 eV).", "Occupations of the d shells' natural orbitals, out of 1 for each spin, with U = 1 eV on V: V, majority 0.99, 0.98, 0.22, 0.17, 0.14 and minority 0.18, 0.16, 0.09, 0.07, 0.06.", "The electrons with a U may settle in several states, and this is the lowest that a search found in this cell. The orbitals with a U have less symmetry than the starting structure, and the atoms were free to follow.", "The band gap is direct, at the zone-boundary point k = (0.5, 0, 0). Both edges of the gap belong to the majority spin. Here k is in the reciprocal axes of the conventional cell."]}, "run_times": {"relaxation_and_ground_state": ["The learned potential PET-OMat, first guess at the structure, which DFT may not use (16 atoms): 11 s on 4 vCPUs (Intel Xeon).", "r²SCAN+U single point, 12 runs (16 atoms): from 9 s (48 k-points, light settings) to 36 s (48 k-points, spin-polarised, light settings) on 4 vCPUs (Intel Xeon), summing to 4.8 min.", "r²SCAN+U single point, 13 runs (spin-polarised): from 7 s (16 atoms, 48 k-points, light settings) to 43 s (32 atoms, 128 k-points) on 16 vCPUs, summing to 3.4 min.", "r²SCAN+U search for the lowest filling of the orbitals, 3 runs (16 atoms, 18 k-points, spin-polarised, light settings): 26 s to 7.5 min each on 4 vCPUs (Intel Xeon), summing to 10 min.", "r²SCAN+U relaxation, 7 runs (spin-polarised): from 18 s (16 atoms, 48 k-points, 5 steps) to 4.4 min (64 atoms, 64 k-points, 5 steps) on 16 vCPUs (Intel Xeon), summing to 9.7 min.", "r²SCAN+U single point with band energies, 2 runs (16 atoms, 256 k-points, spin-polarised): 17 s (bands at 17 k-points) and 21 s (bands at 101 k-points) on 16 vCPUs (Intel Xeon).", "Together these used 4.7 vCPU-hours."]}}